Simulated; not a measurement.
{"material": "amorphous Al₅₈La₄₂ oxynitride with 47% N", "nominal_atomic_percent": {"Al": 26.19, "La": 18.97, "N": 25.78, "O": 29.07}, "how_its_cells_were_made": "The learned potential PET-MAD-S 1.6 cooled 6 melts of about 103 atoms (starting temperature 3700 to 3800 K) at 81 to 83 K/ps, with its pressure corrected to DFT's, to 45% of their starting temperature, and then to 300 K in a few ps. VASP, in r²SCAN+rVV10 without spin, then relaxed each glass's atoms and volume at 0 K. Springs kept the hot anions from pairing. So fast a quench leaves more disorder than a real glass has, and the composition may really crystallise or unmix.", "cell": "Number 6 of 6. One cell's values scatter about the glass's.", "atoms_in_the_cell": {"Al": 27, "La": 19, "N": 26, "O": 30}, "structure": {"method": "A learned potential's quench, last relaxed in r²SCAN+rVV10 by our DFT code.", "cubic_cell_side_angstrom": 11.353, "positions_angstrom": {"Al": [[6.45, 0.5, 4.78], [1.85, 5.97, 9.56], [7.09, 4.43, 7.5], [9.06, 3.52, 0.75], [6.15, 4.66, 1.57], [9.89, 4.57, 6.54], [10.89, 10.64, 1.32], [1.8, 4.95, 6.37], [11.1, 2.0, 0.46], [5.28, 2.08, 3.01], [4.67, 1.84, 0.2], [2.14, 1.3, 2.41], [11.14, 5.53, 0.75], [6.66, 3.95, 10.11], [8.94, 1.18, 2.9], [4.75, 4.78, 4.9], [9.01, 5.14, 9.66], [10.67, 7.83, 2.53], [4.05, 7.32, 3.16], [8.25, 6.15, 1.29], [1.68, 0.67, 10.71], [6.27, 6.76, 5.6], [1.15, 7.29, 4.08], [1.96, 9.14, 8.72], [5.8, 8.15, 0.9], [9.24, 7.08, 4.46], [9.33, 1.68, 5.89]], "La": [[7.58, 9.42, 3.08], [8.61, 8.38, 10.38], [11.08, 7.38, 7.27], [3.42, 8.09, 6.11], [5.33, 6.88, 9.29], [7.66, 3.74, 4.27], [7.2, 1.45, 8.19], [2.11, 7.94, 0.68], [3.65, 3.39, 8.71], [7.24, 9.49, 7.18], [11.32, 2.86, 8.31], [4.05, 10.44, 3.27], [2.67, 2.0, 5.55], [4.71, 10.37, 9.68], [7.89, 0.22, 0.08], [10.65, 10.82, 8.78], [11.24, 3.99, 3.53], [3.03, 4.32, 1.18], [0.2, 10.54, 5.19]], "N": [[8.63, 3.24, 6.79], [10.95, 3.74, 1.02], [10.61, 0.74, 6.78], [7.29, 5.56, 9.07], [7.04, 1.13, 3.08], [5.28, 3.95, 3.17], [9.7, 2.22, 4.16], [6.48, 6.44, 0.84], [5.93, 3.34, 8.48], [0.14, 1.47, 10.1], [4.73, 6.62, 4.62], [10.16, 5.32, 8.2], [7.19, 9.41, 0.83], [0.91, 0.63, 1.18], [0.4, 6.34, 2.44], [5.36, 3.61, 0.19], [6.42, 4.97, 5.88], [9.56, 6.18, 11.3], [4.0, 1.29, 1.88], [1.05, 9.52, 7.17], [3.39, 4.12, 5.97], [2.59, 8.46, 3.59], [1.55, 6.6, 5.72], [8.04, 4.44, 1.98], [8.44, 3.41, 10.38], [10.74, 8.17, 4.41]], "O": [[9.39, 1.72, 1.22], [3.6, 8.65, 8.41], [5.71, 7.69, 6.97], [5.23, 8.52, 2.55], [7.73, 7.7, 5.09], [5.96, 10.17, 4.72], [8.94, 7.28, 2.61], [1.64, 4.93, 8.17], [5.64, 11.1, 7.73], [6.56, 8.84, 9.34], [2.11, 2.02, 7.69], [4.34, 8.5, 11.28], [3.48, 6.37, 1.8], [1.91, 2.95, 3.01], [1.29, 5.72, 11.21], [5.82, 0.89, 10.62], [9.54, 5.45, 5.02], [8.31, 11.09, 9.2], [2.04, 0.27, 3.89], [9.99, 10.33, 11.19], [9.64, 10.88, 2.66], [4.89, 1.36, 4.67], [3.5, 5.51, 9.95], [9.39, 8.75, 8.14], [3.14, 1.7, 10.6], [2.0, 10.38, 10.03], [7.8, 0.63, 5.89], [0.27, 3.97, 6.0], [0.15, 9.03, 1.6], [1.27, 7.64, 9.4]]}}, "density": {"method": "The volume that VASP's r²SCAN+rVV10 gave after the learned potential's quench.", "known_error": "It was 4% from the measured density (root mean square) in 45 oxide glasses and dense films.", "g_per_cm3": 4.78}, "thermal_conductivity": {"method": "Calculated by the harmonic theory of Allen and Feldman, in r²SCAN+rVV10 without spin, by our plane-wave PAW DFT code. That relaxed the cell's atoms again at its volume, to 0.003 eV/Å, and found its force constants by perturbation theory, at 500 eV and Γ. They were interpolated to 4×4×4 wavevectors, with the long-ranged forces of the Born charges. A mode's diffusivity sums its couplings to the others by the heat flux, and we gave that sum's delta function a Gaussian's standard deviation of 1.2 meV, which is four spacings of the lower half of the modes. The modes have Bose–Einstein statistics, and the structure is frozen at every temperature. Anharmonicity, the long free paths of sound waves, any electrons' heat and a film's interfaces are left out.", "known_error": "It usually reads low, and it failed its check on films. For about 55 bulk oxide glasses at room temperature, it gave a median 0.8 of the measured value, and 0.65 to 1.1 for eight in ten. About a quarter of those were measured as diffusivities, which we multiplied by our own heat capacities. For 19 oxide and nitride films the median was 0.8 too, but that range was 0.5 to 1.6, and it predicted the changes between one laboratory's films no better than assuming none. In–Zn and In–Ga–Zn oxides read 0.45 to 0.75, and no oxide of Hf or Zr could be checked. Other temperatures are nearly unchecked, and the cold values can be much lower still, as Si₃N₄'s was at 100 K.", "at_300_k_w_per_m_k": 0.775, "along_x_y_and_z_at_300_k_w_per_m_k": [0.812, 0.733, 0.781], "by_temperature_w_per_m_k": {"100 K": 0.334, "150 K": 0.497, "200 K": 0.621, "250 K": 0.711, "300 K": 0.775, "400 K": 0.856, "500 K": 0.901, "600 K": 0.928}}, "dielectric_response": {"method": "Perturbation theory in r²SCAN+rVV10 by our DFT code, on a shifted 2×2×2 mesh, with the ions' part from the harmonic modes at Γ. One soft mode can dominate that part in a cell.", "known_error": "These weren't themselves checked against measurements. In 356 oxide cells both constants were a median 2% above those of a method in VASP, whose static constant erred by about 25% against measured oxides. That one was 1.6 to 1.8 times too high for five of nine films with much La or Zr, and only 0.4 to 0.6 of the four highest measured constants, those of Nb₂O₅, SrTa₂O₆, LaLuO₃ and a bismuth borate.", "electronic_dielectric_constant": 4.46, "static_dielectric_constant": 16.0, "mean_born_charges_e": {"Al": 2.51, "La": 3.99, "N": -2.75, "O": -2.41}}, "run_times": ["r²SCAN+rVV10 relaxation, perturbation theory with a field and Allen–Feldman sums in our DFT code (102 atoms): 489 s on 16 vCPUs (AMD EPYC)."]}